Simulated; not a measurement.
{"formula": "AcMnIO6", "space_group": "P312", "property": "effective masses", "method": {"name": "r²SCAN without spin–orbit coupling or phonons, as the bare bands' conductivity masses, averaged over each edge's carriers at 300 K", "program": "The DFT code and BoltzTraP2 26.3.1"}, "notes": ["A carrier's mass is the harmonic mean over directions.", "The distance to the next band is the least at one k-point, among the states within 0.1 eV of the edge.", "The masses are averaged over magnetic domains.", "The moments are held in their order, which a real crystal may have lost at 300 K. Another order, even of nearly the same energy, can halve or double a heavy mass.", "The remaining notes are on the crystal's structure and ground state.", "r²SCAN can choose the wrong magnetic order, or give one to a crystal that really has none."], "caution": "Some of these results are doubtful; see the notes after them.", "values": {"electron_mass_mₑ": 0.64, "electron_masses_by_direction_mₑ": {"in the ab plane": 0.66, "along c": 0.61}, "electron_density_of_states_mass_mₑ": 0.62, "effective_density_of_conduction_states_at_300_K_per_cm3": 1.2e+19, "distance_to_the_next_conduction_band_of_its_spin_eV": 0.69, "hole_mass_mₑ": 20, "hole_masses_by_direction_mₑ": {"in the ab plane": 16, "along c": 47}, "hole_density_of_states_mass_mₑ": 14, "effective_density_of_valence_states_at_300_K_per_cm3": 1.4e+21, "distance_to_the_next_valence_band_of_its_spin_eV": 0.08}, "structure": {"cell": {"a": 5.399, "c": 5.245}, "sites": [["Mn", "1a", 0, 0, 0], ["Ac", "1d", "1/3", "2/3", 0.5], ["I", "1e", "2/3", "1/3", 0], ["O", "6l", 0.3712, 0.0561, 0.7945]], "relaxed_in": "r²SCAN", "starting_structure": "a calculated one from the Alexandria database"}, "ground_state": {"method": "r²SCAN", "program": "dft", "energy_above_hull_meV_per_atom": 153, "magnetic_order": "antiferromagnetic"}, "notes_on_the_results": {"notes": ["The gap of these bands, 0.88 eV, is well under HSE06's, 2.42, so their edges may be other states than the real ones, or have other shapes.", "The magnetic cell is twice as large as the crystal's primitive cell. That folds the bands, so the next band can be the same one, brought from another wavevector.", "The remaining notes are on the crystal's structure and ground state.", "Without a U, the gap in r²SCAN of a compound with moments on an open d shell can be several times too narrow."], "on_the_method": {"known_error": "We have no test on magnets or on bands as narrow as its holes', whose masses depend strongly on the functional, and whose real carriers often hop as small polarons."}}, "run_times": {"this_property": ["r²SCAN single point with band energies, 5 runs (18 atoms, 192 k-points, spin-polarised): from 65 s (bands at 72 k-points) to 4.3 min (bands at 320 k-points) on 16 vCPUs, summing to 12 min.", "BoltzTraP2, band interpolation and Boltzmann transport (18 atoms, 6 bands, 252 irreducible k-points): 4 s on 4 vCPUs (AMD EPYC).", "Together these used 3.1 vCPU-hours."]}}